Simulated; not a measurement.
{"formula": "Y4InSe3", "space_group": "Cmmm", "property": "plasma frequency and Fermi velocity", "method": {"name": "r²SCAN+rVV10", "program": "The DFT code and BoltzTraP2 26.3.1", "known_error": "In our tests on 28 metals, its plasma frequencies missed the measured ones by 13% in the median and were mostly too high, most of all in the magnets Fe and FeSn, at 1.7 and 2.6 times the measured."}, "notes": ["BoltzTraP2 interpolated the bands from 448 irreducible k-points. The sums over the Fermi surface are at 300 K, without spin–orbit coupling. The plasma frequency is Drude's, unscreened. All electrons are taken to have one mean free path λ, which isn't calculated. Correlations that make electrons heavier are left out."], "caution": "The crystal's structure or ground state is in some doubt; see the notes after the results.", "values": {"plasma_frequency_eV": 3.33, "rms_fermi_velocity_1e5_m_per_s": 5.11, "resistivity_times_mean_free_path_1e-16_ohm_m2": 24.3, "lowest_plasma_frequency_eV": 2.91, "highest_plasma_frequency_eV": 3.69, "resistivity_times_mean_free_path_along_best_axis_1e-16_ohm_m2": 22.0, "resistivity_times_mean_free_path_along_worst_axis_1e-16_ohm_m2": 27.1}, "structure": {"cell": {"a": 8.471, "b": 11.785, "c": 4.04}, "sites": [["In", "2a", 0, 0, 0], ["Y", "4h", 0.2568, 0, 0.5], ["Y", "4i", 0, 0.2499, 0], ["Se", "2b", 0.5, 0, 0], ["Se", "4f", 0.25, 0.25, 0.5]], "relaxed_in": "r²SCAN+rVV10", "starting_structure": "a guess, made by putting other elements into a known structure and scaling its cell"}, "ground_state": {"method": "r²SCAN+rVV10", "program": "dft", "energy_above_hull_meV_per_atom": 31, "magnetic_order": "none"}, "notes_on_the_results": {"notes": ["The plasma frequency is 3.69 eV along b, 3.35 along a and 2.91 along c, with a root mean square of 3.33. On their own k-mesh, these sums have 0.41 states per eV and atom at the Fermi level.", "The resistivity times λ is 22.0 × 10⁻¹⁶ Ω m² along b, 24.3 along a and 27.1 along c, with a harmonic mean of 24.3.", "The remaining notes are on the crystal's structure and ground state.", "The crystal lies 31 meV per atom above another structure of this formula, one from Alexandria in space group I4/mmm."]}, "run_times": {"this_property": ["r²SCAN+rVV10 single point with band energies, 5 runs (8 atoms, 240 k-points): from 9 s (bands at 74 k-points) to 22 s (bands at 185 k-points) on 16 vCPUs, summing to 70 s.", "BoltzTraP2, band interpolation and Boltzmann transport, 3 runs (8 atoms): from 3 s (4 bands, 74 irreducible k-points) to 4 s (4 bands, 448 irreducible k-points) on 4 vCPUs (AMD EPYC), summing to 10 s.", "Together these used 19 vCPU-minutes."]}}